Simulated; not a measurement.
{"formula": "Cu2GaSe2S", "space_group": "Cc", "property": "orbital make-up of the electronic states", "method": {"name": "r²SCAN, with Löwdin's projections of the states", "program": "our DFT code", "known_error": "In our tests on 61 crystals, our DFT code and VASP agreed within 0.05 eV on a centre and 1 point on a share nine times in ten, but another choice of orbitals often changes a share by 10 to 60% of itself, and typically moves a centre by 0.1 eV, or by 0.3 for an early metal's d and 0.7 for a metal's p."}, "notes": ["Our DFT code projects the states on free atoms' orbitals, made orthogonal by Löwdin's method, and our own script averages over energy, so counts and shares are approximate.", "A shell's centre is the mean energy of the middle 80% of its filled states, over all its element's atoms, and its marks are the means around their 10% and 90% points. Its count includes its share of the bonds, so a formally empty shell has one too.", "Energies are from the Fermi level, and states are counted down to −12 eV, or −17 for Ga 4s, Ga 4p, Se 4p and S 3p. A shell may have gaps between its marks, so its centre is a mean and needn't be a level. Weight in a distant band can pull a mark far out, and the centre too.", "Densities of states are of both spins, and are converged to about 5%, except beside narrow peaks and in dips. Those at the Fermi level are averaged over about 0.1 eV, so beside a steep edge they take in its tail.", "The rest of the states lies in shells that aren't named, such as most elements' outer s, or in no orbital, as between the atoms. Most metals' empty p shells aren't projected on, so their neighbours' counts and shares take in part of that weight.", "These states are calculated without spin–orbit coupling, which would split Se 4p."], "structure": {"cell": {"a": 6.703, "b": 11.556, "c": 6.662, "beta": 110.13}, "sites": [["Cu", "4a", 0, 0.0747, 0], ["Cu", "4a", 0.017, 0.2398, 0.5215], ["Ga", "4a", 0.0344, 0.4133, 0.0265], ["Se", "4a", 0.388, 0.0853, 0.1368], ["Se", "4a", 0.3929, 0.2557, 0.6416], ["S", "4a", 0.3959, 0.4179, 0.141]], "relaxed_in": "r²SCAN", "starting_structure": "a calculated one from the Open Quantum Materials Database"}, "values": {"filled_shells": {"Cu 3d": {"electrons_per_atom": 9.6, "centre_eV": -2.2, "lower_mark_eV": -3.9, "upper_mark_eV": -0.9}, "Ga 4s": {"electrons_per_atom": 1.0, "centre_eV": -7.75, "lower_mark_eV": -14.1, "upper_mark_eV": -3.6}, "Ga 4p": {"electrons_per_atom": 1.7, "centre_eV": null, "lower_mark_eV": null, "upper_mark_eV": -1.6}, "Se 4p": {"electrons_per_atom": 4.6, "centre_eV": -3.38, "lower_mark_eV": -5.9, "upper_mark_eV": -0.7}, "S 3p": {"electrons_per_atom": 4.8, "centre_eV": -3.83, "lower_mark_eV": -5.9, "upper_mark_eV": -0.7}}, "states_at_the_fermi_level_per_eV_per_atom": 0.5, "mean_states_per_eV_per_atom_in_ranges_from_the_fermi_level": {"−1.5 to 0 eV": 0.88, "−0.3 to 0 eV": 0.54, "0 to 0.3 eV": 0.41, "0 to 1.5 eV": 0.11}, "shares_at_the_fermi_level_percent": {"Cu 3d": 41, "Se 4p": 37, "S 3p": 17, "Ga 4p": 1, "the rest": 4}, "states_at_the_fermi_level_per_eV_per_atom_of_its_element": {"Cu 3d": 0.61, "Ga 4s": 0.009, "Ga 4p": 0.044, "Se 4p": 0.55, "S 3p": 0.52}}, "ground_state": {"method": "r²SCAN", "program": "our DFT code", "energy_above_hull_meV_per_atom": 0, "magnetic_order": "none"}, "notes_on_the_results": {"notes": ["Part of Ga 4p lies far down, among the s bands, which pull its lower mark down to −13.6 eV, and can pull its centre too, which comes out at −6.35 eV, so neither is given as a value.", "Within 1.5 eV of the Fermi level the density of states, per eV and atom and averaged over about 0.1 eV, is highest (1.20) at the lower end of that range. Within 1.5 eV of the Fermi level it is lowest (0.000) at +1.25 eV."]}, "run_times": {"this_property": ["Our DFT code, r²SCAN single point with density of states (12 atoms, 294 k-points, 1,584-point k-mesh for the density of states): 1.7 min on 16 vCPUs (AMD EPYC)."]}}